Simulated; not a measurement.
{"formula": "Sc2Pt9Zn", "space_group": "P4/mmm", "property": "relaxed structure and formation energy", "method": {"name": "r²SCAN", "program": "our DFT code", "known_error": "On alloys and other crystals with few anions or none in our tests, it missed measured formation enthalpies by 0.05 eV per atom and volumes by 1.5% on average. Its competing phases and elements may have used any of our builds. Put on one zero, their energies agreed within 0.13 meV per atom in nine of ten, but about one magnetic run in fifty ended in another state."}, "notes": ["A learned potential took the relaxation's first steps, and DFT finished it. No distortion of lower symmetry was looked for, except any that an order of spins or orbitals brings, so the crystal may be unstable against one.", "The values with spin–orbit coupling rest on a further run, with no atom moved. All the others leave it out. In our tests on six compounds, our DFT code and VASP differed by 0.01 eV per atom on average in the coupling's effect on the formation energy.", "The hull is built from a list of measured and predicted phases of these elements, in the same method. Most of those were relaxed by a learned potential and then loosely by DFT, which in a few left the potential's cell as it was.", "In our tests the cohesive energies of 22 transition metals missed by 0.4 eV per atom on average, and a compound carries its elements' errors in proportion.", "The states at the Fermi level are averaged over about 0.1 eV.", "A label such as Pt1 counts that element's sites, in the structure's order.", "The formation energy is relative to hcp Sc (ferromagnetic in r²SCAN, unlike the real metal; the moments lower that metal by about 40 meV per Sc atom), fcc Pt and hcp Zn.", "Our list of phases has no other structure of this formula, so none was compared."], "values": {"formation_energy_eV_per_atom": -0.873, "energy_above_hull_meV_per_atom": 4, "cohesive_energy_eV_per_atom": 5.93, "band_gap_eV": 0.0, "states_at_fermi_level_per_eV_per_atom": 0.76, "unenhanced_sommerfeld_coefficient_mJ_per_K2_per_mol_of_atoms": 1.78, "density_g_per_cm3": 17.15, "volume_Å3_per_atom": 15.42, "magnetic_order": "none", "formation_energy_with_spin_orbit_eV_per_atom": -0.845, "band_gap_with_spin_orbit_eV": 0.0, "states_at_fermi_level_with_spin_orbit_per_eV_per_atom": 0.76, "dimensions_of_bonding": 3, "is_polar": false, "nearest_neighbours_Å": {"Pt–Pt": 2.75, "Pt–Zn": 2.75, "Sc–Pt": 2.8}, "neighbours": {"Sc": "12 Pt (8 at 2.80 and 4 at 2.82 Å) [cuboctahedron]", "Pt1": "8 Pt at 2.75 Å and 4 Zn at 2.80 Å [cuboctahedron]", "Pt2": "8 Pt (4 at 2.80 and 4 at 2.81 Å) and 4 Sc at 2.82 Å [cuboctahedron]", "Pt3": "4 Sc at 2.80 Å and 8 Pt at 2.81 Å [cuboctahedron]", "Pt4": "8 Pt (2 at 2.75, 4 at 2.80 and 2 at 2.81 Å), 2 Zn at 2.75 Å and 2 Sc at 2.80 Å [cuboctahedron]", "Zn": "12 Pt (8 at 2.75 and 4 at 2.80 Å) [cuboctahedron]"}, "shortest_distances_of_other_pairs_Å": {"Sc–Zn": 3.89, "Sc–Sc": 3.96, "Zn–Zn": 3.96}, "lowest_mixture_of_other_formulas": [{"formula": "ScPt6Zn", "space_group": "P4/mmm", "share_of_atoms": 0.667, "formation_energy_eV_per_atom": -0.757, "structure_is_from": "Alexandria"}, {"formula": "ScPt3", "space_group": "Pm-3m", "share_of_atoms": 0.333, "formation_energy_eV_per_atom": -1.119, "structure_is_from": "the Materials Project"}], "energy_above_that_mixture_meV_per_atom": 4}, "structure": {"cell": {"a": 3.96, "c": 11.803}, "sites": [["Sc", "2g", 0, 0, 0.3293], ["Pt", "1c", 0.5, 0.5, 0], ["Pt", "2e", 0, 0.5, 0.5], ["Pt", "2h", 0.5, 0.5, 0.3311], ["Pt", "4i", 0, 0.5, 0.1619], ["Zn", "1a", 0, 0, 0]], "relaxed_in": "r²SCAN", "before_relaxation": {"source": "a calculated one from the Alexandria database", "space_group": "P4/mmm", "cell": {"a": 3.991, "c": 11.896}, "sites": [["Sc", "2g", 0, 0, 0.3297], ["Pt", "1c", 0.5, 0.5, 0], ["Pt", "2e", 0, 0.5, 0.5], ["Pt", "2h", 0.5, 0.5, 0.3315], ["Pt", "4i", 0, 0.5, 0.1626], ["Zn", "1a", 0, 0, 0]]}}, "notes_on_the_results": {"notes": ["The relaxed crystal is itself among the listed phases, one from Alexandria.", "No lower state came from starting with parallel or opposed spins."]}, "run_times": {"relaxation_and_ground_state": ["The learned potential PET-MAD, first guess at the structure, which DFT may not use (12 atoms): 12 s on 4 vCPUs (AMD EPYC).", "Our DFT code, r²SCAN single point, 12 runs (12 atoms): from 14 s (243 k-points, light settings) to 25 s (243 k-points, spin-polarised, light settings) on 4 vCPUs (AMD EPYC), summing to 4.4 min.", "Our DFT code, r²SCAN single point, 2 runs (12 atoms, 243 k-points, spin-polarised, light settings): 9 to 13 s each on 16 vCPUs (AMD EPYC).", "Our DFT code, r²SCAN relaxation, 2 runs (12 atoms): 9 s (196 k-points, 5 steps) and 12 s (486 k-points, 4 steps) on 16 vCPUs (AMD EPYC).", "Our DFT code, r²SCAN single point with band energies (12 atoms, 256 k-points, bands at 126 k-points): 10 s on 16 vCPUs (AMD EPYC).", "Our DFT code, r²SCAN single point with density of states (12 atoms, 128 k-points, 1,024-point k-mesh for the density of states): 10 s on 16 vCPUs (AMD EPYC).", "Our DFT code, r²SCAN+SOC single point with density of states (12 atoms, 128 k-points, 1,024-point k-mesh for the density of states): 31 s on 16 vCPUs (AMD EPYC).", "Together these used 43 vCPU-minutes."]}}